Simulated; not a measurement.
{"formula": "CaZn2Al5", "space_group": "Immm", "property": "optical response and colour of a metal", "method": {"name": "r²SCAN", "program": "dft", "known_error": "In our tests on 21 metals, its reflectance near 633 nm missed the measured one by 4 percentage points in the median, but by 19 to 28 in copper, TiN and AuAl₂, and in an earlier test by 38 in VN."}, "notes": ["The spectrum is that of independent particles, without local fields or spin–orbit coupling. The free electrons' damping isn't calculated, but taken as 0.1 eV. The transitions between bands are smeared by 0.1 eV, and their lifetimes, which would smooth peaks and dips, are left out.", "A reflectance is a flat surface's at normal incidence, and the colour is that of its mirror reflection in daylight. They and ε are means over polarisations. The film is free-standing and has that mean ε, and the sunlight is AM1.5G. The sphere is far smaller than the wavelength, and a value for a range is a mean over photon energy. The dip is the lowest clear local minimum from 390 to 750 nm, and its place is only rough.", "The lowest plasmon is taken as the first energy at which ε₁ rises through zero with an ε₂ under 2, or under 5 if that zero is sharp. The strongest peak of energy loss can lie far higher. Over 8 eV ε₁ often grazes zero, so the plasmon can be many eV wide, and another zero could have counted. Its energy hasn't been tested against measurement."], "structure": {"cell": {"a": 4.05, "b": 7.365, "c": 9.801}, "sites": [["Ca", "2a", 0, 0, 0], ["Zn", "4j", 0.5, 0, 0.2408], ["Al", "2d", 0.5, 0, 0.5], ["Al", "8l", 0, 0.1853, 0.3571]], "relaxed_in": "r²SCAN", "starting_structure": "a calculated one from the Alexandria database"}, "values": {"unscreened_plasma_energy_of_free_electrons_eV": 4.15, "least_unscreened_plasma_energy_over_polarisations_eV": 3.29, "polarisation_of_plasmon_and_onset": "along a", "lowest_plasmon_eV": 13.78, "interband_onset_eV": null, "reflectance_percent": {"450 nm": 74, "550 nm": 71, "633 nm": 64, "650 nm": 64}, "permittivity_at_633_nm": {"ε1": 3.2, "ε2": 44}, "dip_in_reflectance": {"wavelength_nm": 720, "reflectance_percent": 63}, "interband_ε2": {"0.5 eV": 71, "0.75 eV": 81, "1 eV": 51, "1.25 eV": 49, "1.5 eV": 40, "2 eV": 45, "3 eV": 19, "5 eV": 3.2}, "colour_CIELAB": {"L*": 87, "a*": -2, "b*": -3, "C*": 4}, "sunlight_absorbed_by_an_opaque_piece_percent": 31, "daylight_through_a_10_nm_film_percent": 8, "width_of_hyperbolic_range_eV": 0.0, "absorption_of_a_small_sphere_in_water_um2_per_um3": {"400 to 700 nm": 6.7, "700 to 1350 nm": 3.3}, "mean_interband_ε2_from_800_to_2500_nm": 58}, "ground_state": {"method": "r²SCAN", "program": "dft", "energy_above_hull_meV_per_atom": 55, "magnetic_order": "none"}, "notes_on_the_results": {"notes": ["The free electrons' plasma energy is 4.15 eV (5.1 along a, 3.3 along b and 3.8 along c). The plasmon is given for light polarised along a, where the crystal conducts best. That polarisation's ε₁ first rises through zero at 1.11 eV, but with an ε₂ of 35 that is too damped to count as a plasmon. The lowest zero that is sharp, or has little loss, is the plasmon at 13.78 eV.", "Up to 8 eV, the mean ε₂ of the transitions between bands has a local peak of 48 at 2.1 eV. For light polarised along a, the ε₂ of the transitions between bands is already over 1 at 0.3 eV, the lowest energy that is looked at, so no onset is given. A clear window, in which it stays under 1 just above the plasmon, is looked for only where the plasmon lies under 5 eV.", "The absorption of a small sphere of it in water has no strong, clear peak between 0.5 and 5 eV, but rises to 62 μm² per μm³ by 5 eV. The sphere's plasmon needs ε₁ near −3.5 and a small ε₂.", "From 0.94 eV to 1.72 eV, ε₁ is negative for one polarisation and positive for another, and that is the widest of several such stretches. But to count as hyperbolic it has to be larger in size than ε₂ in both, and no such range is 0.05 eV wide. Within that stretch it comes nearest at 1.52 eV, where ε is 9.8 + 39i along a, −1.2 + 40i along b and −9.1 + 42i along c."]}, "run_times": {"this_property": ["r²SCAN single point with independent-particle optics (8 atoms, 432 k-points, 216-point k-mesh for the optics, 75 bands, k·p interpolation between the k-points): 56 s on 4 vCPUs (AMD EPYC)."]}}